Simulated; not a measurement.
{"formula": "Zr2CuAl5", "space_group": "Pbam", "property": "Bader charges", "method": {"name": "r²SCAN, with Bader's analysis of the density", "program": "our DFT code", "known_error": "In our tests on over 100 crystals, our DFT code's and VASP's mean charges of an element differed by 0.01 e in the median, and by about 0.3 e at most, in perchlorates, where our DFT code's match a calculation with all the electrons."}, "notes": ["Sites are numbered by element in the order of the structure's list, and are given only where an element's atoms differ by 0.05 e or more.", "A Bader charge is not an oxidation state: in a salt it's usually smaller, and in an alloy it also counts how the atoms share the space.", "Our own script averages the atoms' charges, and gives any maximum of the density on a bond between two like atoms of a non-metal or metalloid to those atoms.", "Electrons between the atoms, as in an electride, count as an atom's unless the density has a maximum there."], "structure": {"cell": {"a": 5.721, "b": 11.412, "c": 4.058}, "sites": [["Zr", "4g", 0.2358, 0.3705, 0], ["Cu", "2b", 0, 0, 0.5], ["Al", "2d", 0, 0.5, 0.5], ["Al", "4g", 0.2323, 0.1181, 0], ["Al", "4h", 0.0062, 0.7568, 0.5]], "relaxed_in": "r²SCAN", "starting_structure": "a calculated one from the Alexandria database"}, "values": {"mean_charges_e": {"Zr": 0.9, "Cu": -0.96, "Al": -0.17}, "charges_of_unlike_sites_e": {"Al1": -0.17, "Al2": -0.1, "Al3": -0.24}, "mean_basin_volumes_Å3": {"Zr": 16.0, "Cu": 17.7, "Al": 16.6}}, "ground_state": {"method": "r²SCAN", "program": "our DFT code", "energy_above_hull_meV_per_atom": 1, "magnetic_order": "none"}, "run_times": {"this_property": ["Our DFT code, r²SCAN single point with Bader charges (16 atoms, 324 k-points): 19 s on 16 vCPUs (AMD EPYC)."]}}